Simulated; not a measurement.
{"formula": "La2AuO4", "space_group": "Cmce", "property": "lattice thermal conductivity", "of": {"temperature_K": 300}, "method": {"name": "harmonic phonons by finite displacements in r²SCAN", "program": "Our DFT code for the forces and phonopy 4.13 for the interpolation, with our own scripts for the force constants and sums", "known_error": "In our tests of r²SCAN, 11 of 136 crystals with a measured structure had an imaginary mode, and in 7 crystals whose lowest mode was at 20i to 73i cm⁻¹, VASP's lay within 9 cm⁻¹ of it."}, "notes": ["The electrons are smeared by 0.15 eV, which weakens any anomaly that comes from the Fermi surface.", "In a metal an imaginary mode can depend on the functional: in our test on a compound without moments, one of about 70i cm⁻¹ in r²SCAN was a real 75 in PBEsol.", "The k-points can move a metal's low modes far: in our tests a denser mesh raised one by half in one metal, and made a large imaginary one real in another.", "Wavevectors q are in the reciprocal axes of the conventional cell.", "The values leave out spin–orbit coupling."], "caution": "Some of these results are doubtful; see the notes after them.", "structure": {"cell": {"a": 12.644, "b": 5.9, "c": 5.897}, "sites": [["La", "8d", 0.3454, 0, 0], ["Au", "4a", 0, 0, 0], ["O", "8e", 0.25, 0.2412, 0.25], ["O", "8f", 0, 0.203, 0.7032]], "relaxed_in": "r²SCAN", "starting_structure": "a calculated one from the Alexandria database"}, "values": {"conductivity_W_per_m_K": null}, "ground_state": {"method": "r²SCAN", "program": "our DFT code", "energy_above_hull_meV_per_atom": 81, "magnetic_order": "none"}, "notes_on_the_results": {"notes": ["No conductivity was calculated, since the Boltzmann equation needs every phonon to be real.", "The imaginary modes weren't calculated again with more k-points, although too few can make one where the bands are steep.", "There are imaginary modes at 3 of the 6 wavevectors that were calculated. The lowest calculated mode is 63i cm⁻¹ at q = (0, 0, 1/2). It has 49% of its kinetic energy on Au, 30% on O and 21% on La, and moves the atoms mostly along b. O moves furthest. So the crystal, as calculated, would distort at 0 K, unless zero-point motion prevents it. Heat can make such a structure stable, which harmonic phonons can't show."]}, "run_times": {"this_property": ["Our DFT code, r²SCAN single point (14 atoms, 256 k-points): 33 s on 4 vCPUs (Intel Xeon).", "Our DFT code, r²SCAN single point, 59 runs: from 11 s (14 atoms, 256 k-points) to 94 s (28 atoms, 128 k-points) on 16 vCPUs, summing to 45 min.", "phonopy, phonon spectrum and thermal properties from given force constants (14 atoms): 2 s on 4 vCPUs (AMD EPYC).", "phonopy, phonon density of states from given force constants (14 atoms): 2 s on 4 vCPUs (AMD EPYC).", "Together these used 12 vCPU-hours."]}}